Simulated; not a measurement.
{"formula": "SrAg2SnS4", "space_group": "I222", "property": "infrared spectrum", "method": {"name": "r²SCAN, from the harmonic vibrations at Γ and the Born charges", "program": "dft", "known_error": "In our tests of r²SCAN on 200 measured infrared and Raman lines of 41 crystals, half of the frequencies were within 1.6% and nine in ten within 7%, soft ones worst, but no intensity was compared with a measurement."}, "notes": ["By symmetry, the optical modes are 4A, seen in Raman spectra alone; and 5B1 + 6B2 + 6B3, seen in both Raman and infrared spectra.", "Only a few kinds of bond are examined in naming a mode's motion, so it may also stretch others.", "The lines are at their harmonic, transverse frequencies. Stability away from Γ wasn't calculated. Intensities are areas, averaged over directions and for a mole of the formula as it's written. A relative one has the largest as 100, and is null where symmetry forbids the line. Brackets give the direction of the field that is absorbed. Only the main shares of the kinetic energy are given.", "The values leave out spin–orbit coupling.", "The remaining notes are on the crystal's structure and ground state.", "r²SCAN puts Cu's and Ag's filled d levels too high, so such a compound's gap is typically 0.6 to 1.1 eV too narrow, and can close."], "caution": "Some of these results are doubtful; see the notes after them.", "values": {"infrared_active_lines": 17, "strongest_line_cm-1": 166, "its_intensity_km_per_mol": 301, "total_intensity_km_per_mol": 2049, "highest_polar_longitudinal_frequency_cm-1": 371, "lines": [{"frequency_cm-1": 53, "symmetry": "B1 (∥ c)", "relative_intensity": 1, "raman_active": true, "kinetic_energy": "Ag 60%, Sr 18%"}, {"frequency_cm-1": 54, "symmetry": "B3 (∥ a)", "relative_intensity": 0, "raman_active": true, "kinetic_energy": "Ag 69%, Sr 24%"}, {"frequency_cm-1": 55, "symmetry": "B2 (∥ b)", "relative_intensity": 5, "raman_active": true, "kinetic_energy": "Ag 53%, S 18%, Sn 18%"}, {"frequency_cm-1": 62, "symmetry": "B3 (∥ a)", "relative_intensity": 17, "raman_active": true, "kinetic_energy": "Sr 55%, Ag 27%"}, {"frequency_cm-1": 66, "symmetry": "A", "relative_intensity": null, "raman_active": true, "kinetic_energy": "Ag 100%"}, {"frequency_cm-1": 70, "symmetry": "B2 (∥ b)", "relative_intensity": 39, "raman_active": true, "kinetic_energy": "Sr 70%, Sn 20%"}, {"frequency_cm-1": 87, "symmetry": "B2 (∥ b)", "relative_intensity": 7, "raman_active": true, "kinetic_energy": "Ag 81%"}, {"frequency_cm-1": 109, "symmetry": "B3 (∥ a)", "relative_intensity": 11, "raman_active": true, "kinetic_energy": "S 46%, Ag 30%, Sn 20%"}, {"frequency_cm-1": 110, "symmetry": "B1 (∥ c)", "relative_intensity": 32, "raman_active": true, "kinetic_energy": "Sr 63%, Sn 25%"}, {"frequency_cm-1": 135, "symmetry": "B3 (∥ a)", "relative_intensity": 36, "raman_active": true, "kinetic_energy": "S 62%, Sn 25%"}, {"frequency_cm-1": 136, "symmetry": "B2 (∥ b)", "relative_intensity": 29, "raman_active": true, "kinetic_energy": "S 84%"}, {"frequency_cm-1": 146, "symmetry": "A", "relative_intensity": null, "raman_active": true, "kinetic_energy": "S 100%"}, {"frequency_cm-1": 166, "symmetry": "B1 (∥ c)", "relative_intensity": 100, "raman_active": true, "kinetic_energy": "S 73%, Sn 24%"}, {"frequency_cm-1": 207, "symmetry": "A", "relative_intensity": null, "raman_active": true, "kinetic_energy": "S 100%", "motion": "stretches Ag–S"}, {"frequency_cm-1": 241, "symmetry": "B1 (∥ c)", "relative_intensity": 6, "raman_active": true, "kinetic_energy": "S 100%", "motion": "stretches Ag–S"}, {"frequency_cm-1": 255, "symmetry": "B2 (∥ b)", "relative_intensity": 86, "raman_active": true, "kinetic_energy": "S 71%, Ag 22%", "motion": "stretches Ag–S"}, {"frequency_cm-1": 256, "symmetry": "B3 (∥ a)", "relative_intensity": 90, "raman_active": true, "kinetic_energy": "S 76%, Ag 22%", "motion": "stretches Ag–S"}, {"frequency_cm-1": 330, "symmetry": "A", "relative_intensity": null, "raman_active": true, "kinetic_energy": "S 100%", "motion": "stretches Sn–S"}, {"frequency_cm-1": 347, "symmetry": "B1 (∥ c)", "relative_intensity": 63, "raman_active": true, "kinetic_energy": "S 81%, Sn 19%", "motion": "stretches Sn–S"}, {"frequency_cm-1": 351, "symmetry": "B2 (∥ b)", "relative_intensity": 64, "raman_active": true, "kinetic_energy": "S 82%, Sn 17%", "motion": "stretches Sn–S"}, {"frequency_cm-1": 353, "symmetry": "B3 (∥ a)", "relative_intensity": 92, "raman_active": true, "kinetic_energy": "S 82%, Sn 18%", "motion": "stretches Sn–S"}]}, "structure": {"cell": {"a": 6.9, "b": 7.125, "c": 7.824}, "sites": [["Ag", "4i", 0, 0, 0.3083], ["Sr", "2b", 0.5, 0, 0], ["Sn", "2d", 0, 0.5, 0], ["S", "8k", 0.202, 0.306, 0.8227]], "relaxed_in": "r²SCAN", "starting_structure": "a calculated one, made by putting other elements into a structure from the Materials Project or the Crystallography Open Database and relaxing it with the learned potential PET-OMat"}, "ground_state": {"method": "r²SCAN", "program": "dft", "energy_above_hull_meV_per_atom": 0, "magnetic_order": "none"}, "notes_on_the_results": {"notes": ["The second strongest line, at 353 cm⁻¹, is 92% as strong as the strongest, so a small error could make them change places.", "The Born charges, as means over directions and each element's atoms, are 1.03 for Ag, 2.73 for Sr, 3.11 for Sn and −1.98 for S. A line's dipole needn't follow from the mean Born charges, since their principal values run from 0.56 to 1.42 for Ag and from −2.54 to −1.52 for S."]}, "run_times": {"this_property": ["r²SCAN DFPT Γ-point phonons, permittivity and Born charges with their ground state (8 atoms, 5×5×5 k-mesh, further k-points of its own for the field's response): 2.7 min on 4 vCPUs (Intel Xeon Platinum 8488C)."]}}